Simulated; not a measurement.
{"formula": "MnTaWO6", "space_group": "P4_2nm", "property": "piezoelectric response", "method": {"name": "r²SCAN+U (U = 1.7 eV on Mn and 3 eV on W), from the Berry phases and stresses of strained cells, the Born charges and the vibrations at Γ, at 0 K, with those charges from Berry phases, and with the electronic permittivity in HSE06, in its magnetic order", "program": "dft", "known_error": "In our tests of r²SCAN on three crystals like wurtzite, d₃₃ was 2 to 20% from the measured one, and a soft crystal's coefficients, or those whose electrons' and atoms' parts largely cancel, can be much further off; none of those tests was on a magnet."}, "notes": ["Perturbation theory here doesn't take r²SCAN with spin, so the electronic permittivity, on which k² and g rest in part, is HSE06's. In our tests HSE06's electronic permittivity was 5% below the measured one in MnO, and 7 to 25% below PBEsol+U's in four oxides.", "The coefficients are the independent ones of one domain, in Voigt's notation, with x along a and y in the plane of a and b. e is for a held strain, and d for a free crystal. Both change sign in the inverted crystal.", "The values leave out spin–orbit coupling.", "The remaining notes are on the crystal's structure and ground state.", "The gap in r²SCAN+U may be too narrow, but a U on Mo or W can also open a gap in a crystal that is really a metal.", "The magnetic orders were compared without spin–orbit coupling, which is strong on W, and can change which is lowest.", "r²SCAN+U can choose the wrong magnetic order, or give one to a crystal that really has none."], "caution": "The crystal's structure or ground state is in some doubt; see the notes after the results.", "values": {"largest_longitudinal_e_C_per_m2": 0.16, "largest_longitudinal_d_pC_per_N": 1.3, "largest_shear_d_pC_per_N": 2.5, "size_of_hydrostatic_d_pC_per_N": 2.7, "largest_longitudinal_g_mV_m_per_N": 5.8, "largest_thickness_coupling_k2_percent": 0.0, "largest_shear_thickness_coupling_k2_percent": 0.2, "largest_clamped_film_e31f_C_per_m2": 0.59, "largest_harvesting_figure_GPa": 1.5, "e_C_per_m2": {"e15": 0.19, "e31": -0.65, "e33": -0.16}, "d_pC_per_N": {"d15": 2.3, "d31": -2.0, "d33": 1.3}, "elastic_constants_GPa": {"C11": 259, "C12": 163, "C13": 150, "C33": 333, "C44": 84.0, "C66": 179}}, "structure": {"cell": {"a": 4.717, "c": 9.438}, "sites": [["Mn", "2a", 0, 0, 0], ["Ta", "2a", 0, 0, 0.3395], ["W", "2a", 0, 0, 0.6681], ["O", "4c", 0.1873, 0.1873, 0.5009], ["O", "4c", 0.2081, 0.2081, 0.8233], ["O", "4c", 0.2141, 0.2141, 0.1831]], "relaxed_in": "r²SCAN+U (U = 1.7 eV on Mn and 3 eV on W)", "starting_structure": "a calculated one from the Alexandria database"}, "ground_state": {"method": "r²SCAN+U", "program": "dft", "energy_above_hull_meV_per_atom": 28, "magnetic_order": "antiferromagnetic"}, "notes_on_the_results": {"notes": ["The longitudinal e is largest in size along any direction 22° from c, at −0.16 C/m². Of that, +0.06 comes from the electrons with the atoms held, and −0.22 from the atoms' shifts, to which the vibration at 301 cm⁻¹ (74% O and 25% W, by kinetic energy) gives −0.79.", "A plate's most nearly longitudinal thickness vibration has a coupling k² of under 0.1%, however the plate is cut. A shear thickness vibration's k² is up to 0.2%, with the normal along (x, y, z) = (0.80, 0.00, 0.60). Its motion is along (x, y, z) = (−0.67, 0.00, 0.74), with an e of 0.20 C/m² in size and a stiffness at zero field of 72.0 GPa. The static permittivity along that normal is 37.6.", "In a film that its substrate holds in the plane, the transverse coefficient e₃₁,f, which is the charge on its faces for a stretch in the plane, is up to 0.59 C/m² in size, with the film's normal along (x, y, z) = (0.23, 0.23, 0.95). With that normal, e₃₁,f is −0.59 C/m² for a stretch along (x, y, z) = (0.71, −0.71, 0.00), against −0.51 for one across that. Of the −0.59, −0.01 comes from the electrons with the atoms held, and −0.58 from the atoms' shifts, to which the vibration at 219 cm⁻¹ (78% Mn and 16% W, by kinetic energy) gives −0.40. The harvesting figure e₃₁,f²/ε is up to 1.5 GPa, with the normal along c, where e₃₁,f is 0.58 C/m² in size and the film's relative permittivity is 25.8.", "In size, the largest longitudinal d is 1.3 pC/N, along c. The largest voltage coefficient g of a plate with electrodes on its faces, which is d over the free crystal's permittivity, both along its normal, is 5.8 mV m/N, along c. The largest shear coefficient of any cut is 2.5 pC/N in size, with the field along any direction 57° from c, and the shear in a plane that contains the field. The hydrostatic coefficient, which is the polarisation that an equal pressure on all sides gives, is 2.7 pC/N in size. For a field along the polar axis, in whichever sense gives the larger result, the least of the three principal strain coefficients is −1.3 pC/N.", "For comparison, the crystal was relaxed again and calculated wholly in PBEsol, with a U of 3.9 eV on Mn and 6.2 eV on W. Its volume there is 0.2% larger. Its gap on the k-mesh is then 1.96 eV. That gives a largest longitudinal e of 0.31 C/m² and d of 1.3 pC/N. That relaxation, and any run in PBEsol with phonons or Berry phases, count in this record's times, but not in its values.", "The remaining notes are on the crystal's structure and ground state.", "The ground state's band edges weren't searched for again with spin–orbit coupling, so its gap with that may be too wide."]}, "run_times": {"this_property": ["r²SCAN+U finite-difference Γ-point phonons with their ground state (36 atoms, 32 k-points, spin-polarised): 8.0 min on 16 vCPUs (Intel Xeon).", "r²SCAN+U single point with Berry-phase polarisation, 27 runs (36 atoms, 5×5×5 k-mesh, spin-polarised): 35 s to 4.8 min each on 16 vCPUs, summing to 45 min.", "HSE06 single point (36 atoms, 9 k-points, spin-polarised): 3.1 min on 16 vCPUs (Intel Xeon).", "HSE06 DFPT permittivity and Born charges with their ground state (36 atoms, 9 k-points, spin-polarised): 14 min on 32 vCPUs (Intel Xeon).", "PBEsol+U single point, 2 runs (36 atoms, 32 k-points, spin-polarised): 25 s each on 4 vCPUs (AMD EPYC).", "PBEsol+U single point (36 atoms, 100 k-points, spin-polarised): 14 s on 16 vCPUs (AMD EPYC).", "PBEsol+U search for the lowest filling of the orbitals (36 atoms, 9 k-points, spin-polarised, light settings): 90 s on 4 vCPUs (AMD EPYC).", "PBEsol+U relaxation (36 atoms, 32 k-points, spin-polarised, 5 steps): 19 s on 16 vCPUs (AMD EPYC).", "PBEsol+U single point with band energies, 4 runs (36 atoms, 100 k-points, spin-polarised): from 31 s (bands at 15 k-points) to 48 s (bands at 41 k-points) on 16 vCPUs (AMD EPYC), summing to 2.5 min.", "PBEsol+U DFPT Γ-point phonons, permittivity and Born charges with their ground state (36 atoms, 32 k-points, further k-points of its own for the field's response, spin-polarised): 6.0 min on 16 vCPUs (Intel Xeon).", "PBEsol+U single point with Berry-phase polarisation (36 atoms, 4×4×4 k-mesh, spin-polarised): 81 s on 4 vCPUs (Intel Xeon).", "PBEsol+U single point with Berry-phase polarisation, 4 runs (36 atoms, 4×4×4 k-mesh, spin-polarised): 18 to 33 s each on 16 vCPUs, summing to 1.9 min.", "Together these used 25 vCPU-hours."]}}